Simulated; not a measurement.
{"formula": "Hg5Tl2Te", "space_group": "Cm", "property": "electric field gradients and quadrupole couplings", "method": {"name": "r²SCAN", "program": "dft", "known_error": "These runs use's own PAW data, which differ from the ground state's."}, "notes": ["The gradients are for atoms at rest. Vzz is the tensor's principal value of largest size. A coupling is the size of eQVzz/h, for the isotope's tabulated quadrupole moment Q (Stone, IAEA, INDC(NDS)-0833, 2021). A site's number counts its element's sites in the structure's order.", "Spin–orbit coupling is left out, which can move the gradients at and beside Hg, Tl and Te. In our tests it moved some heavy elements' by next to nothing, and Bi's in Bi₂Se₃ by over half."], "caution": "Some of these results are doubtful; see the notes after them.", "values": {"sites": {"Hg1": {"Vzz_1e21_V_per_m2": 4.26, "asymmetry": 0.45, "Vzz_axis": "at 76° to its shortest bond (to Hg)", "isotope": "201Hg", "quadrupole_coupling_size_MHz": 39.9, "highest_NQR_line_MHz": 20.6}, "Hg2": {"Vzz_1e21_V_per_m2": -4.87, "asymmetry": 0.3, "Vzz_axis": "along b", "isotope": "201Hg", "quadrupole_coupling_size_MHz": 45.6, "highest_NQR_line_MHz": 23.1}, "Hg3": {"Vzz_1e21_V_per_m2": 8.19, "asymmetry": 0.26, "Vzz_axis": "at 66° to its shortest bond (to Hg)", "isotope": "201Hg", "quadrupole_coupling_size_MHz": 76.6, "highest_NQR_line_MHz": 38.8}, "Hg4": {"Vzz_1e21_V_per_m2": 6.57, "asymmetry": 0.38, "Vzz_axis": "at 80° to its shortest bond (to Hg)", "isotope": "201Hg", "quadrupole_coupling_size_MHz": 61.5, "highest_NQR_line_MHz": 31.5}, "Hg5": {"Vzz_1e21_V_per_m2": -12.2, "asymmetry": 0.89, "Vzz_axis": "along its bonds to Hg and Te", "isotope": "201Hg", "quadrupole_coupling_size_MHz": 115, "highest_NQR_line_MHz": 64.4}, "Tl1": {"Vzz_1e21_V_per_m2": -7.51, "asymmetry": 0.8}, "Tl2": {"Vzz_1e21_V_per_m2": -16.9, "asymmetry": 0.42}, "Te": {"Vzz_1e21_V_per_m2": -13.3, "asymmetry": 0.31}}}, "structure": {"cell": {"a": 13.015, "b": 5.334, "c": 7.063, "beta": 91.42}, "sites": [["Hg", "2a", 0, 0, 0], ["Hg", "2a", 0.0923, 0, 0.6111], ["Hg", "2a", 0.2222, 0, 0.2562], ["Hg", "2a", 0.4822, 0, 0.5008], ["Hg", "2a", 0.6079, 0, 0.1431], ["Tl", "2a", 0.3562, 0, 0.8772], ["Tl", "2a", 0.8491, 0, 0.3874], ["Te", "2a", 0.7256, 0, 0.76]], "relaxed_in": "r²SCAN", "starting_structure": "a calculated one from the Alexandria database"}, "ground_state": {"method": "r²SCAN", "program": "dft", "energy_above_hull_meV_per_atom": null, "magnetic_order": "none"}, "notes_on_the_results": {"notes": ["At Tl1, Tl2 and Te, a coarser mesh of k-points may change the gradient by up to a quarter, or by 0.04 × 10²¹ V/m² where it is small.", "We haven't compared a gradient at Hg1, Hg2, Hg3, Hg4, Hg5, Tl1 and Tl2 with measurement, so the known error doesn't cover it.", "Where the asymmetry is near 1, Vzz's sign and axis say little.", "The remaining notes are on the crystal's structure and ground state.", "We don't give the energy above the hull, which is in doubt."]}, "run_times": {"this_property": ["r²SCAN single point with electric field gradients (8 atoms, 1,620 k-points): 1.7 min on 16 vCPUs (Intel Xeon).", "r²SCAN single point with electric field gradients on a coarser k-mesh as a check (8 atoms, 750 k-points): 92 s on 4 vCPUs (Intel Xeon).", "Together these used 34 vCPU-minutes."]}}